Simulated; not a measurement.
{"formula": "BaSr5Te6", "space_group": "C2/m", "property": "surface energy and band edges", "of": {"face": "(1 3 1)", "termination": "BaSr5Te6, with BaSr5Te6 at 3.36 Å beneath it as cut"}, "method": {"name": "r²SCAN+rVV10 on a slab, with HSE06 for the band edges that are marked so", "program": "dft", "known_error": "In our tests on ten faces, ionisation energies were on average 0.4 eV off in HSE06 and 0.8 in r²SCAN, and up to 1.1 and 1.7 too low (MgO), and seven faces' affinities 0.3 and 0.4 eV off on average, and up to 0.9 and 1.2; the surface energy is untested."}, "notes": ["The cut breaks 7.4 Sr–Te (3.31 to 3.37 Å) and 1.5 Ba–Te (3.43 Å) bonds per nm², for the two new faces together.", "The slab is bare and stoichiometric. A learned potential (PET-OMat) chose its cut and starting positions, from which r²SCAN+rVV10 relaxed it, with its middle held. A reconstruction may have been missed.", "The remaining notes are on the crystal's structure and ground state.", "The gap in r²SCAN+rVV10 is typically 20 to 30% too narrow, by our tests.", "With spin–orbit coupling a gap in r²SCAN+rVV10 is usually too narrow, so it needn't be nearer the real one than the gap without."], "values": {"surface_energy_J_per_m2": 0.42, "ionisation_energy_eV": 4.65, "electron_affinity_eV": 2.61, "ionisation_energy_hse06_eV": 4.85, "electron_affinity_hse06_eV": 2.44, "gap_at_face_eV": 2.04, "tensile_surface_stress_averaged_over_directions_N_per_m": 0.6, "outer_atoms_move_out_from_slab_middle_A": {"Te": 0.05, "Sr": -0.11, "Ba": 0.04}}, "structure": {"cell": {"a": 8.24, "b": 14.271, "c": 8.238, "beta": 109.49}, "sites": [["Ba", "2a", 0, 0, 0], ["Sr", "2d", 0, 0.5, 0.5], ["Sr", "4g", 0, 0.3328, 0], ["Sr", "4h", 0, 0.1651, 0.5], ["Te", "4i", 0.2562, 0, 0.746], ["Te", "8j", 0.2446, 0.3296, 0.7455]], "relaxed_in": "r²SCAN+rVV10", "starting_structure": "a calculated one from the Alexandria database", "slab": {"atoms": 72, "thickness_A": 20.2, "surface_cell": {"a": 10.64, "b": 13.46, "gamma": 71.6}}}, "ground_state": {"method": "r²SCAN+rVV10", "program": "dft", "energy_above_hull_meV_per_atom": 7, "magnetic_order": "none"}, "notes_on_the_results": {"notes": ["The values leave out spin–orbit coupling, which takes the crystal's gap from 2.04 to 1.77 eV, and can move both band edges."]}, "run_times": {"this_property": ["The learned potential PET-OMat, first guess at the structure, which DFT may not use (12 atoms): 8 s on 4 vCPUs (AMD EPYC).", "The learned potential PET-OMat, screening and relaxations of candidate slabs, 3 runs (at most 128 atoms): from 25 s (1 face) to 5.3 min (17 faces) on 16 vCPUs (AMD EPYC), summing to 6.4 min.", "r²SCAN+rVV10 relaxation in a fixed cell, 6 runs (4 k-points, cell with vacuum): from 27 s (36 atoms, 4 steps) to 1.8 min (72 atoms, 5 steps) on 16 vCPUs, summing to 7.1 min.", "r²SCAN+rVV10 single point, 9 runs (cell with vacuum): from 14 s (36 atoms, 2 k-points) to 85 s (72 atoms, 4 k-points) on 16 vCPUs, summing to 6.3 min.", "r²SCAN+rVV10 single point, 3 runs (12 atoms): from 14 s (48 k-points) to 15 s (32 k-points) on 4 vCPUs (AMD EPYC), summing to 43 s.", "r²SCAN+rVV10 single point with band energies, 3 runs (cell with vacuum): from 1.9 min (72 atoms, 6 k-points, bands at 12 k-points) to 3.7 min (60 atoms, 6 k-points, bands at 17 k-points) on 16 vCPUs, summing to 7.7 min.", "r²SCAN+rVV10 single point with band energies (12 atoms, 3×3×3 k-mesh, bands at 1 k-point): 8 s on 4 vCPUs (AMD EPYC).", "HSE06 single point with band energies, 2 runs (12 atoms, 3×3×3 k-mesh): 34 s (bands at 1 k-point) and 38 s (bands at 4 k-points) on 16 vCPUs (AMD EPYC).", "HSE06 single point, 3 runs (2 k-points, cell with vacuum): from 36 s (36 atoms) to 2.7 min (48 atoms) on 16 vCPUs, summing to 5.0 min.", "Together these used 9.1 vCPU-hours.", "These runs were for 3 cuts of its faces together."]}}